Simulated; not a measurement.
{"formula": "SrYb(CN2)Cl2", "space_group": "Cm", "property": "electric field gradients and quadrupole couplings", "method": {"name": "r²SCAN", "program": "dft", "known_error": "In our tests on 74 crystals, 83 quadrupole couplings of various elements lay typically 10% from the measured ones, and within 25% four times in five, though small ones can be far off."}, "notes": ["The gradients are for atoms at rest. Vzz is the tensor's principal value of largest size. A coupling is the size of eQVzz/h, for the isotope's tabulated quadrupole moment Q (Stone, IAEA, INDC(NDS)-0833, 2021). A site's number counts its element's sites in the structure's order.", "Spin–orbit coupling is left out, which can move the gradients at and beside Yb. In our tests it moved some heavy elements' by next to nothing, and Bi's in Bi₂Se₃ by over half.", "The remaining notes are on the crystal's structure and ground state.", "r²SCAN binds trivalent Yb too weakly, by about 0.6 eV for each Yb atom beyond its usual error, and divalent YbCl₂ by 0.4, in our tests against measurement.", "r²SCAN puts ytterbium's filled 4f states too high, so the real gap may be much wider than r²SCAN's.", "With spin–orbit coupling a gap in r²SCAN is usually too narrow, so it needn't be nearer the real one than the gap without."], "caution": "Some of these results are doubtful; see the notes after them.", "structure": {"cell": {"a": 9.501, "b": 4.101, "c": 7.108, "beta": 98.28}, "sites": [["Sr", "2a", 0, 0, 0], ["Yb", "2a", 0.3675, 0, 0.5423], ["C", "2a", 0.6816, 0, 0.7556], ["N", "2a", 0.5645, 0, 0.8098], ["N", "2a", 0.7986, 0, 0.7005], ["Cl", "2a", 0.0551, 0, 0.4266], ["Cl", "2a", 0.3114, 0, 0.1336]], "relaxed_in": "r²SCAN", "starting_structure": "a calculated one from the Open Quantum Materials Database"}, "values": {"sites": {"Sr": {"Vzz_1e21_V_per_m2": 2.17, "asymmetry": 0.07, "isotope": "87Sr", "quadrupole_coupling_size_MHz": 16.0, "highest_NQR_line_MHz": 2.67}, "Yb": {"Vzz_1e21_V_per_m2": 7.46, "asymmetry": 0.59}, "C": {"Vzz_1e21_V_per_m2": -4.16, "asymmetry": 0.04}, "N1": {"Vzz_1e21_V_per_m2": 1.48, "asymmetry": 0.02, "isotope": "14N", "quadrupole_coupling_size_MHz": 0.729, "highest_NQR_line_MHz": 0.55}, "N2": {"Vzz_1e21_V_per_m2": 1.42, "asymmetry": 0.07, "isotope": "14N", "quadrupole_coupling_size_MHz": 0.702, "highest_NQR_line_MHz": 0.54}, "Cl1": {"Vzz_1e21_V_per_m2": 1.74, "asymmetry": 0.95, "Vzz_axis": "along a", "isotope": "35Cl", "quadrupole_coupling_size_MHz": 3.44, "highest_NQR_line_MHz": 1.96}, "Cl2": {"Vzz_1e21_V_per_m2": -0.93, "asymmetry": 0.31, "Vzz_axis": "along b", "isotope": "35Cl", "quadrupole_coupling_size_MHz": 1.85, "highest_NQR_line_MHz": 0.938}}}, "ground_state": {"method": "r²SCAN", "program": "dft", "energy_above_hull_meV_per_atom": 24, "magnetic_order": "none"}, "notes_on_the_results": {"notes": ["By Löwdin's projections, Cl1's p orbital along the axis of Vzz holds 1.80 electrons, and the two across it 1.82 each on average; Cl2's p orbital along the axis of Vzz holds 1.83 electrons, and the two across it 1.81 each on average. These counts move charge from anions to cations, so they compare only between sites with like neighbours, and to about 0.03 electron. In our tests an imbalance of under 0.2 electron followed the gradient poorly.", "Where the asymmetry is near 1, Vzz's sign and axis say little."]}, "run_times": {"this_property": ["r²SCAN single point with electric field gradients (7 atoms, 288 k-points): 37 s on 4 vCPUs (Intel Xeon).", "r²SCAN single point (7 atoms, 288 k-points): 39 s on 4 vCPUs (Intel Xeon).", "Together these used 5.1 vCPU-minutes."]}}